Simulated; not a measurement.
{"formula": "Ni2V4O9", "space_group": "Cc", "property": "band gap and magnetic moments under pressure", "method": {"name": "r²SCAN+U (U = 2.4 eV on Ni and 1 eV on V), from cells of slightly less and more volume with the shape and atoms relaxed, at 0 K", "program": "dft", "known_error": "In our tests of r²SCAN on nine mostly stiff crystals without moments, the gap's dE/d ln V was on average 1.0 eV from the measured one and its dE/dP 7 meV per GPa, though a soft crystal's error per GPa can be many times that, and those tests say nothing of a magnet's slopes."}, "notes": ["The remaining notes are on the crystal's structure and ground state.", "In our tests on oxides, the gap in r²SCAN with a U missed measured ones by 0.5 eV on average, and was about as often too wide as too narrow.", "r²SCAN+U can choose the wrong magnetic order, or give one to a crystal that really has none."], "caution": "The crystal's structure or ground state is in some doubt; see the notes after the results.", "values": {"gap_slope_with_pressure_meV_per_GPa": -7.6, "gap_slope_with_log_volume_eV": 1.6, "least_direct_gap_slope_with_log_volume_eV": 1.82, "log_moment_slope_with_log_volume": 0.19, "hydrostatic_bulk_modulus_GPa": 211}, "structure": {"cell": {"a": 9.607, "b": 4.997, "c": 12.372, "beta": 94.31}, "sites": [["Ni", "4a", 0, 0.0028, 0], ["Ni", "4a", 0.169, 0.503, 0.8275], ["V", "4a", 0.1046, 0.4938, 0.0916], ["V", "4a", 0.2715, 0.0031, 0.4302], ["V", "4a", 0.3359, -0.001, 0.6642], ["V", "4a", 0.4394, 0.5002, 0.7685], ["O", "4a", 0.0192, 0.336, 0.7273], ["O", "4a", 0.0845, 0.1292, 0.3529], ["O", "4a", 0.1436, 0.3206, 0.9722], ["O", "4a", 0.1897, 0.1653, 0.5664], ["O", "4a", 0.2552, 0.3584, 0.1887], ["O", "4a", 0.3102, 0.1914, 0.7981], ["O", "4a", 0.3555, 0.3313, 0.3942], ["O", "4a", 0.4206, 0.1416, 0.0284], ["O", "4a", 0.4731, 0.3005, 0.6389]], "relaxed_in": "r²SCAN+U (U = 2.4 eV on Ni and 1 eV on V)", "starting_structure": "a calculated one from the Materials Project"}, "ground_state": {"method": "r²SCAN+U", "program": "dft", "energy_above_hull_meV_per_atom": 29, "band_gap_eV": 0.45, "magnetic_order": "ferrimagnetic", "kind_of_order_is_decided_in_this_method": false}, "notes_on_the_results": {"notes": ["With 2% less and more volume (steps of 0.02 in ln V), and the shape and atoms relaxed, in the same magnetic order, the pressure changes by +4.44 and −4.02 GPa, which is a bulk modulus of 211 GPa. Each 1% of volume changes a by 0.33%, b by 0.33% and c by 0.35%, and the angles too.", "The r²SCAN+U gap changes by −32 meV when squeezed and by +32 meV when stretched, so dE/d ln V is 1.60 eV and dE/dP is −7.6 meV per GPa.", "The least direct gap changes by −34 meV when squeezed and by +39 meV when stretched, so its dE/d ln V is 1.82 eV and its dE/dP is −8.6 meV per GPa.", "The integral of the spin density's size, which is 0.69 μB per atom, changes by −0.40% when squeezed and by +0.38% when stretched, so d ln m/d ln V is 0.19. The net moment doesn't change.", "The remaining notes are on the crystal's structure and ground state.", "The magnetic order is undecided, since the lowest states are too close to rank with confidence."]}, "run_times": {"this_property": ["r²SCAN+U relaxation in a fixed cell, 7 runs (30 atoms, 128 k-points, spin-polarised): from 2.6 min (3 steps) to 5.9 min (8 steps) on 16 vCPUs (AMD EPYC), summing to 30 min.", "r²SCAN+U single point with band energies, 3 runs (30 atoms, 128 k-points, spin-polarised): from 80 s (bands at 40 k-points) to 1.8 min (bands at 55 k-points) on 16 vCPUs (AMD EPYC), summing to 4.5 min.", "Together these used 9.2 vCPU-hours."]}}